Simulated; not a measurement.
{"formula": "ZrCu8In3", "space_group": "P3m1", "property": "plasma frequency and Fermi velocity", "method": {"name": "r²SCAN", "program": "The DFT code and BoltzTraP2 26.3.1", "known_error": "In our tests on 28 metals, its plasma frequencies missed the measured ones by 13% in the median and were mostly too high, most of all in the magnets Fe and FeSn, at 1.7 and 2.6 times the measured."}, "notes": ["BoltzTraP2 interpolated the bands from 348 irreducible k-points. The sums over the Fermi surface are at 300 K, without spin–orbit coupling. The plasma frequency is Drude's, unscreened. All electrons are taken to have one mean free path λ, which isn't calculated. Correlations that make electrons heavier are left out."], "structure": {"cell": {"a": 4.975, "c": 8.198}, "sites": [["Zr", "1a", 0, 0, 0], ["Cu", "1b", "1/3", "2/3", 0.0712], ["Cu", "1b", "1/3", "2/3", 0.5656], ["Cu", "3d", 0.1642, 0.8358, 0.3184], ["Cu", "3d", 0.5007, 0.4993, 0.8185], ["In", "1a", 0, 0, 0.6324], ["In", "1c", "2/3", "1/3", 0.13], ["In", "1c", "2/3", "1/3", 0.5061]], "relaxed_in": "r²SCAN", "starting_structure": "a calculated one from the Alexandria database"}, "values": {"plasma_frequency_eV": 3.44, "rms_fermi_velocity_1e5_m_per_s": 4.62, "resistivity_times_mean_free_path_1e-16_ohm_m2": 20.7, "lowest_plasma_frequency_eV": 3.1, "highest_plasma_frequency_eV": 4.02, "resistivity_times_mean_free_path_along_best_axis_1e-16_ohm_m2": 16.8, "resistivity_times_mean_free_path_along_worst_axis_1e-16_ohm_m2": 23.4}, "ground_state": {"method": "r²SCAN", "program": "dft", "energy_above_hull_meV_per_atom": 21, "magnetic_order": "none"}, "notes_on_the_results": {"notes": ["The plasma frequency is 3.10 eV in the ab plane and 4.02 along c, with a root mean square of 3.44. On their own k-mesh, these sums have 0.31 states per eV and atom at the Fermi level.", "The resistivity times λ is 23.4 × 10⁻¹⁶ Ω m² in the ab plane and 16.8 along c, with a harmonic mean of 20.7.", "The remaining notes are on the crystal's structure and ground state.", "The crystal lies 21 meV per atom above another structure of this formula, one from Alexandria in space group R3m."]}, "run_times": {"this_property": ["r²SCAN single point with band energies (12 atoms, 288 k-points, bands at 54 k-points): 42 s on 4 vCPUs (Intel Xeon).", "r²SCAN single point with band energies, 4 runs (12 atoms, 288 k-points): from 17 s (bands at 147 k-points) to 67 s (bands at 320 k-points) on 16 vCPUs (Intel Xeon), summing to 3.1 min.", "BoltzTraP2, band interpolation and Boltzmann transport, 3 runs (12 atoms, 5 bands): from 3 s (54 irreducible k-points) to 5 s (348 irreducible k-points) on 4 vCPUs (AMD EPYC), summing to 12 s.", "Together these used 54 vCPU-minutes."]}}